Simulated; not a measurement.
{"formula": "Tm2CrS4", "space_group": "Pca2_1", "property": "altermagnetism and spin splitting", "method": {"name": "r²SCAN", "program": "our DFT code", "known_error": "Its classing of a given order agreed with a second analysis for all 137 antiferromagnets in our tests, and r²SCAN overstated the largest splitting by 40% in the one metal that we set against photoemission (Yang et al., arXiv:2405.12575)."}, "notes": ["These values belong to the calculated collinear order, which may well not be the real one, and another order would have others.", "The class leaves out the moments of the 4f electrons that are held in the core, and so holds only while those have no order of their own.", "The remaining notes are on the crystal's structure and ground state.", "Tm is calculated as trivalent, with its 4f electrons held in the core, so their moment and levels are left out. Its PAW file is pslibrary's, regenerated with an added f projector that was set by agreement with VASP.", "Tm's empty 4f level may really lie below the conduction band, and narrow the gap.", "r²SCAN can choose the wrong magnetic order, or give one to a crystal that really has none.", "r²SCAN puts the magnetic metals Cr, Fe and Co too low in energy beside many of their compounds, so this crystal's energy above the hull may be too high."], "caution": "The crystal's structure or ground state is in some doubt; see the notes after the results.", "values": {"is_altermagnet_without_4f_moments": true, "largest_spin_moment_within_a_sphere_without_4f_moments_μB": 3.42, "wave_type": "d", "mean_splitting_in_the_top_1_eV_of_filled_states_eV": 0.003, "mean_splitting_in_the_bottom_1_eV_of_empty_states_eV": 0.007, "largest_splitting_in_those_filled_states_eV": 0.019, "is_clearly_below_other_sorts_of_order": false, "best_other_order_less_best_altermagnet_meV_per_magnetic_atom": 0.8}, "structure": {"cell": {"a": 12.441, "b": 7.416, "c": 12.443}, "sites": [["Tm", "4a", 0.1075, 0.1137, 0], ["Tm", "4a", 0.1287, 0.6151, 0.361], ["Tm", "4a", 0.1347, 0.3655, 0.6934], ["Tm", "4a", 0.1341, 0.8654, 0.6967], ["Cr", "4a", 0.1098, 0.6155, 0.9935], ["Cr", "4a", 0.1272, 0.1171, 0.3635], ["S", "4a", 0.009, 0.1174, 0.8083], ["S", "4a", 0.0259, 0.6177, 0.817], ["S", "4a", 0.0294, 0.6161, 0.5552], ["S", "4a", 0.0505, 0.1174, 0.5479], ["S", "4a", 0.2099, 0.1145, 0.1866], ["S", "4a", 0.2119, 0.6162, 0.1646], ["S", "4a", 0.2256, 0.8557, 0.9143], ["S", "4a", 0.2382, 0.3521, 0.9085]], "relaxed_in": "r²SCAN", "starting_structure": "a calculated one from the Materials Project"}, "ground_state": {"method": "r²SCAN", "program": "our DFT code", "energy_above_hull_meV_per_atom": 25, "magnetic_order_without_4f_moments": "antiferromagnetic"}, "notes_on_the_results": {"notes": ["In the calculated order, spins are opposed in all of the Cr1–Cr2 pairs at 3.91 Å and in none at 5.19 Å. An element's sites are numbered as they come in the structure. The real crystal's pattern can be another.", "It is an altermagnet, of d-wave type. No translation or inversion takes one spin's atoms to the other's, but a glide reflection does. So the two spins' bands are split, with a sign that changes across two surfaces through Γ. Of the orders that were searched, the best that isn't an altermagnet lies 2.3 meV per Cr higher. An order that alternates from cell to cell is no altermagnet. For each of the 7 distinct ways to double the cell, the one that is most like this order was also run, with no atom moved from this order's own relaxed structure. The lowest of those, which alternates across the (001) planes, lies within 1 meV per Cr of it, which is too close to rank. The energy that is given for the best other order counts the lowest of the doubled cells too.", "The splittings leave out spin–orbit coupling, and are between each band and the same band of the other spin at its k-point. A mean splitting is over a mesh of 251 k-points that is skewed to keep off the planes where symmetry allows no splitting. The largest splitting found in the top 1 eV of the filled states is 0.019 eV, between −0.49 and −0.47 eV from the valence top, at a point near k = (0.37, 0.45, 0.04). Bands are paired in order of energy, which understates a splitting where they cross. Here k is in the reciprocal axes of the conventional cell.", "The remaining notes are on the crystal's structure and ground state.", "Calculated moments can open a gap as narrow as this crystal's in one that is really a metal, as r²SCAN's do in TaSe₂, though a real gap may also be wider."]}, "run_times": {"this_property": ["Our DFT code, r²SCAN single point with band energies (56 atoms, 45 k-points, bands at 125 k-points, spin-polarised): 26 min on 16 vCPUs (Intel Xeon).", "Our DFT code, r²SCAN single point, 8 runs (spin-polarised): from 74 s (56 atoms, 16 k-points) to 5.5 min (112 atoms, 8 k-points) on 16 vCPUs (Intel Xeon), summing to 23 min.", "Together these used 13 vCPU-hours."]}}